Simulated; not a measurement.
{"formula": "BaLaCo4P4", "space_group": "P4/mmm", "property": "magnetic ordering temperature, exchange couplings and magnons", "method": {"name": "r²SCAN linear response, with a classical Monte Carlo", "program": "The DFT code and UppASD 6.0.2"}, "notes": ["The spins are turned slightly, with all the electrons free to relax, and the energy is mapped on E = −Σ J e·e over pairs of unit vectors, so a positive J favours parallel spins.", "The Curie–Weiss temperature is much rougher than an ordering temperature, and can have the wrong sign where couplings compete.", "A coupling's neighbours are the number of such pairs that an atom of its first site has, on average.", "The remaining notes are on the crystal's structure and ground state.", "r²SCAN puts the magnetic metals Cr, Fe and Co too low in energy beside many of their compounds, so one that has been made can seem unstable, most of all where that element is among its competing phases.", "r²SCAN can give a metal moments that are too large, or that the real one lacks, and can choose the wrong order."], "caution": "Some of these results are doubtful; see the notes after them.", "structure": {"cell": {"a": 3.805, "c": 11.701}, "sites": [["Ba", "1a", 0, 0, 0], ["La", "1d", 0.5, 0.5, 0.5], ["Co", "4i", 0, 0.5, 0.2637], ["P", "2g", 0, 0, 0.3576], ["P", "2h", 0.5, 0.5, 0.1693]], "relaxed_in": "r²SCAN", "starting_structure": "a calculated one, made by putting other elements into a structure from the Materials Project or the Crystallography Open Database and relaxing it with the learned potential PET-OMat"}, "values": {"neel_temperature_K": 193, "mean_field_temperature_K": 244, "curie_weiss_temperature_K": 241, "model_keeps_the_order": true, "magnon_bandwidth_meV": 243, "mean_spins_with_what_they_induce_μB": {"Co": 0.74}, "chief_couplings": [{"pair": "Co–Co", "distance_Å": 2.69, "neighbours": 4, "spins": "parallel", "J_meV": 7.55}, {"pair": "Co–Co", "distance_Å": 3.81, "neighbours": 2, "spins": "parallel", "J_meV": -2.25}, {"pair": "Co–Co", "distance_Å": 3.81, "neighbours": 2, "spins": "parallel", "J_meV": -0.15}, {"pair": "Co–Co", "distance_Å": 5.38, "neighbours": 4, "spins": "parallel", "J_meV": 4.47}, {"pair": "Co–Co", "distance_Å": 5.53, "neighbours": 1, "spins": "parallel", "J_meV": 1.01}, {"pair": "Co–Co", "distance_Å": 6.02, "neighbours": 8, "spins": "parallel", "J_meV": 0.32}, {"pair": "Co–Co", "distance_Å": 6.15, "neighbours": 4, "spins": "parallel", "J_meV": 0.35}, {"pair": "Co–Co", "distance_Å": 7.61, "neighbours": 2, "spins": "parallel", "J_meV": 1.06}, {"pair": "Co–Co", "distance_Å": 7.61, "neighbours": 2, "spins": "parallel", "J_meV": 0.26}, {"pair": "Co–Co", "distance_Å": 8.07, "neighbours": 4, "spins": "parallel", "J_meV": 1.56}, {"pair": "Co–Co", "distance_Å": 10.15, "neighbours": 8, "spins": "parallel", "J_meV": 0.15}, {"pair": "Co–Co", "distance_Å": 10.15, "neighbours": 4, "spins": "opposed", "J_meV": 0.05}]}, "ground_state": {"method": "r²SCAN", "program": "dft", "energy_above_hull_meV_per_atom": 6, "magnetic_order": "antiferromagnetic", "kind_of_order_is_decided_in_this_method": false}, "notes_on_the_results": {"notes": ["In this calculation it is a metal. The moment on La (0.23 μB) counts as induced, and not as a spin. Induced moments are by Hirshfeld's partitioning.", "All of one atom's couplings add up to: Co +63.1 meV. In such a sum each counts as positive where it favours this order. The model fades them out between 12 and 24 Å, and each sum is of the faded ones, though the chief couplings are given whole. In the model, parallel spins lie 0.36 meV per spin above this order, with the structure held.", "In the model this order is stable against every small turn, so no spiral, canting or other order lies lower.", "In one direction its order has next to no stiffness, since its layers or chains are hardly coupled or since couplings cancel, and a lone layer or chain of such spins never quite orders. So the Monte Carlo's figure is only an estimate: the temperature at which the order spreads across the finite sample that was simulated, or across one of its layers. Whether and where the real crystal orders would depend on its anisotropy and on quantum fluctuations, which are left out.", "The magnons are from linear spin-wave theory without anisotropy, and a softer mode lies below the long waves, so no speed is given for them. The higher magnons would be broadened by the electrons' spin flips. The model holds these small moments at a fixed size, so its magnons may be far off.", "The response is on a k-mesh of 507 points, with a smearing of 0.1 eV.", "Moments this small change their size as they turn, which the model leaves out, so the temperatures may be wrong by a factor of two or more.", "A metal's distant couplings converge slowly. In our test on 142 metals of up to 16 atoms, by the force theorem, a k-mesh 1.5 times as fine, with the couplings faded out by 36 Å, changed the mean-field temperature by a median 1%. It changed those stiffnesses and magnon speeds that we would give as values by a median 3%, and one in ten by over 14%, and it reversed the order's stability against small turns in 9 of the metals.", "The remaining notes are on the crystal's structure and ground state.", "The magnetic order is undecided, since the lowest states are too close to rank with confidence."]}, "run_times": {"this_property": ["r²SCAN single point (20 atoms, 50 k-points, spin-polarised, light settings): 20 s on 4 vCPUs (AMD EPYC).", "r²SCAN single point with exchange couplings (20 atoms, 507 k-points, spin-polarised): 26 min on 16 vCPUs (Intel Xeon).", "UppASD, classical Heisenberg Monte Carlo temperature scan with the model's ground state and spin waves (8 spins and 5,360 couplings per cell, supercells of some thousands of spins): 12 min on 4 vCPUs (AMD EPYC).", "Together these used 7.7 vCPU-hours."]}}